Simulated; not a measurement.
{"formula": "Li3N", "space_group": "P6/mmm", "property": "the elastic constants, and the bulk, shear and Young's moduli", "method": {"name": "small strains, starting from the crystal as relaxed in r²SCAN+D3", "program": "our DFT code", "run_in": "r²SCAN+D3", "as_run": ["Our DFT code strained the relaxed crystal, in r²SCAN+D3."], "in_general": "The cell is strained slightly along each independent direction, its atoms are relaxed, and the elastic constants are read from the stresses, in the ground state's own method and magnetic order. The moduli are Hill's means for a dense polycrystal at 0 K. They say how a perfect crystal gives at first, and nothing of when it yields or breaks. Our DFT code, VASP or ABINIT gives the forces and stresses, and our own scripts fit the constants to them. Outside our DFT code they also relax the atoms, and they correct VASP's stress for its cutoff."}, "notes": ["Our DFT code strained the relaxed crystal, in r²SCAN+D3."], "caution": "Some of these results are doubtful; see the notes after them.", "values": {"bulk_modulus_in_GPa": null, "shear_modulus_in_GPa": null, "Young's_modulus_in_GPa": null}, "structure": {"cell": {"a": 3.574, "c": 3.816}, "sites": [["Li", "1a", 0, 0, 0], ["Li", "2d", "1/3", "2/3", 0.5], ["N", "1b", 0, 0, 0.5]], "relaxed_in": "r²SCAN+D3", "starting_structure": "a measured one from the Crystallography Open Database"}, "notes_on_the_results": {"notes": ["Stiffness: no reliable result. Two cells with opposite strains lie on average 0.17 meV per atom lower than they would if their stress were linear in the strain, so the stresses give no reliable elastic constants. That happens where the atoms are about to shift off their places, and any strain of that kind tips them.", "A linear fit to the stresses all the same gives, in GPa, C₁₁ = 129, C₁₂ = 29.6, C₁₃ = 4.8, C₃₃ = 165, C₄₄ = 15.0 (atoms relaxed under strains of about 1%, x along a and y in the plane of a and b). Hill's mean of those gives a bulk modulus of 55.7 GPa and a shear modulus of 34.2 GPa. These numbers may be far off, and don't count as results."]}, "run_times": {"this_calculation": ["Our DFT code, r²SCAN+D3 relaxation in a fixed cell for the elastic constants, 5 runs (4 atoms, 8×8×8 k-mesh): from 2 s (1 step) to 34 s (13 steps) on 4 vCPUs (Intel Xeon), summing to 72 s."]}}